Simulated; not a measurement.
{"formula": "NdAl2Ge2", "space_group": "P-3m1", "property": "relaxed structure and formation energy", "method": {"name": "r²SCAN", "program": "our DFT code", "known_error": "On compounds of trivalent lanthanides with 4f in the core in our tests, it missed measured volumes by 1.5% and five formation enthalpies by 0.1 eV per atom on average. Its competing phases and elements may have used one too. Put on one zero, their energies agreed within 0.13 meV per atom in nine of ten, but about one magnetic run in fifty ended in another state."}, "notes": ["A learned potential took the relaxation's first steps, and DFT finished it. No distortion of lower symmetry was looked for, except any that an order of spins or orbitals brings, so the crystal may be unstable against one.", "The hull is built from a list of measured and predicted phases of these elements, in the same method. Most of those were relaxed by a learned potential and then loosely by DFT, which in a few left the potential's cell as it was.", "The states at the Fermi level are averaged over about 0.1 eV.", "The formation energy is relative to double hcp Nd, fcc Al and diamond Ge.", "Our list of phases has no other structure of this formula, so none was compared.", "Nd is calculated as trivalent, with its 4f electrons held in the core, so their moment and levels are left out. Its PAW file is pslibrary's, regenerated with an added f projector that was set by agreement with VASP.", "Holding 4f in the core leaves false steps in formation energy from one lanthanide to the next. The energy above the hull mostly cancels these steps. A frozen 4f shell overstates the lanthanides' contraction. In our r²SCAN tests against measured cells, insulators' volumes were typically 2% too large with Pr or Nd and 1 to 2% too small with Dy to Tm, against 0.5% too large with Y, La or Lu."], "values": {"formation_energy_eV_per_atom": -0.519, "energy_above_hull_meV_per_atom": 0, "band_gap_eV": 0.0, "states_at_fermi_level_per_eV_per_atom": 0.31, "unenhanced_sommerfeld_coefficient_mJ_per_K2_per_mol_of_atoms": 0.74, "density_g_per_cm3": 5.25, "volume_Å3_per_atom": 21.74, "magnetic_order_without_4f_moments": "none", "dimensions_of_bonding": 3, "is_polar": false, "nearest_neighbours_Å": {"Al–Ge": 2.54, "Nd–Ge": 3.08}, "neighbours": {"Nd": "6 Ge at 3.08 Å and 6 Al at 3.50 Å", "Al": "4 Ge (3 at 2.54 and 1 at 2.56 Å), 3 Al at 3.13 Å and 3 Nd at 3.50 Å", "Ge": "4 Al (3 at 2.54 and 1 at 2.56 Å) and 3 Nd at 3.08 Å"}, "lowest_mixture_of_other_formulas": [{"formula": "NdAlGe", "space_group": "I4_1md", "share_of_atoms": 0.6, "formation_energy_eV_per_atom": -0.779, "structure_is_from": "the Materials Project"}, {"formula": "Al", "share_of_atoms": 0.2}, {"formula": "Ge", "share_of_atoms": 0.2}], "energy_above_that_mixture_meV_per_atom": -52}, "measured": ["Measured at an unlisted temperature: a = 4.269 Å and c = 6.832 Å (Kranenberg et al., Solid State Sciences 4, 261, 2002; COD 1537017). The relaxed volume is 0.8% larger. In the measured cell, the relaxed fractional coordinates put every atom within 0.03 Å of its measured place.", "Measured: volume 21.57 Å³/atom (diffraction)."], "structure": {"cell": {"a": 4.267, "c": 6.892}, "sites": [["Nd", "1a", 0, 0, 0], ["Al", "2d", "1/3", "2/3", 0.3605], ["Ge", "2d", "1/3", "2/3", 0.7314]], "relaxed_in": "r²SCAN", "before_relaxation": {"source": "a measured one from the Crystallography Open Database", "space_group": "P-3m1", "cell": {"a": 4.269, "c": 6.832}, "sites": [["Nd", "1a", 0, 0, 0], ["Al", "2d", "1/3", "2/3", 0.3577], ["Ge", "2d", "1/3", "2/3", 0.7345]]}}, "notes_on_the_results": {"notes": ["The relaxed crystal is itself among the listed phases, one from the Materials Project, and the Materials Project or the COD lists a sample in its space group.", "No lower state came from starting with parallel or opposed spins."]}, "run_times": {"relaxation_and_ground_state": ["Our DFT code, r²SCAN single point, 8 runs: from 6 s (5 atoms, 320 k-points, spin-polarised, light settings) to 11 s (5 atoms, 972 k-points) on 4 vCPUs (AMD EPYC), summing to 64 s.", "Our DFT code, r²SCAN single point, 2 runs (10 atoms, spin-polarised, light settings): 8 s (256 k-points) and 8 s (160 k-points) on 16 vCPUs (AMD EPYC).", "Our DFT code, r²SCAN relaxation (5 atoms, 450 k-points, 4 steps): 13 s on 4 vCPUs (AMD EPYC).", "Our DFT code, r²SCAN single point with band energies (5 atoms, 450 k-points, bands at 254 k-points): 15 s on 4 vCPUs (AMD EPYC).", "Together these used 10 vCPU-minutes."]}}